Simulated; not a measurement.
{"material": "amorphous In₃₈Hf₂₉Zn₂₃Sn₁₀ oxide", "family": "amorphous oxide semiconductors", "design": {"base": "In", "second": "Zn", "second_percent": 23, "third": "Hf", "third_percent": 29, "fourth": "Sn", "fourth_percent": 10}, "nominal_atomic_percent": {"Hf": 11.24, "In": 14.73, "O": 61.24, "Sn": 3.88, "Zn": 8.91}, "method": "One cell of this glass, which learned potentials quenched from the melt and DFT then relaxed. One cell's values scatter about the glass's. Springs kept the hot anions from pairing. So fast a quench leaves more disorder than a real glass has, and the composition may really crystallise or unmix. VASP then calculated the cells in r²SCAN+rVV10 at one k-point, without spin. A cell counts as relaxed if no force is over 0.15 eV/Å. A learned potential proposes how the ions follow a strain or a field, and directions in which it slides are pinned. That can leave one cell's modulus a fifth too high. The moduli are Voigt's averages, an upper bound. Neighbours are counted within 1.32 times the cation's usual distance to its three nearest anions, and their means are over the cations. The mean bond length averages each kind of bond's median. The formation energy is from the elements' crystals and molecules, whose runs had their own cutoff and k-meshes, with no correction. The electrons' responses are plain r²SCAN's. ε∞ is from our DFT code, by perturbation theory on a 3×3×3 mesh, with the cells as VASP had relaxed them. The ions' part of κ is VASP's, with Born charges from a finite field at one k-point. The spectrum is VASP's, of independent electrons on a 3×3×3 mesh, with the empty bands raised by HSE06's shift. Tauc's line is fitted where α is 30,000 to 200,000 per cm, and no gap is given where it ends well below the cells' lowest transitions. The index is at 633 nm, from our DFT code's ε∞, with that spectrum's dispersion.", "check_against_measurements": {"summary": "Against measurements on dense films and bulk glasses of oxides and oxynitrides, this method's mean error, and its root-mean-square error in a change, were: density 1% low and 5% (45 cases); Young's modulus 18% low and 21% (29 cases); index 1% high and 3% (34 cases); dielectric constant κ 3% low and 37% (76 cases); Tauc gap 13% low and 23% (31 cases, and 1 with no value). Over amorphous materials of all sorts, they were 1% high and 2% for 50 bond lengths, and 1% high and 13% for 53 coordination numbers. No formation energy or thermal conductivity was compared. Those cases had ε∞ from VASP's finite field at one k-point, so the index and κ with our DFT code's ε∞ haven't been compared with measurements.", "properties": {"density": {"bar": "met", "least_change_taken_as_resolved": "12%"}, "Young's modulus": {"bar": "missed, with an error in a change of 21% (23% among films), against a bar of 11% and 64% for predicting no change", "least_change_taken_as_resolved": "26%"}, "refractive index": {"bar": "missed, with an error in a change of 4.1% among films, against a bar of 3.5% and 19% for predicting no change", "least_change_taken_as_resolved": "7%"}, "dielectric constant κ": {"bar": "missed, with an error in a change of 37% (45% among films), against a bar of 15% and 90% for predicting no change", "least_change_taken_as_resolved": "57%"}, "mean bond length": {"bar": "missed, with an error in a change of 2.7% among films, against a bar of 2% and 22% for predicting no change", "least_change_taken_as_resolved": "4%"}, "mean coordination number": {"bar": "missed, with an error in a change of 13% (15% among films), against a bar of 10% and 69% for predicting no change", "least_change_taken_as_resolved": "17%"}}}, "atoms_in_the_cell": {"Hf": 11, "In": 16, "O": 63, "Sn": 4, "Zn": 9}, "density_g_per_cm3": 7.334, "youngs_modulus_gpa": 119.897, "mean_coordination": 5.575, "mean_bond_length_angstrom": 2.109, "formation_energy_ev_per_atom": -2.334, "static_dielectric_constant": 17.462, "refractive_index": 2.093, "bulk_modulus_gpa": 114.084, "shear_modulus_gpa": 45.25, "electronic_dielectric_constant": 4.219, "hse06_gap_between_levels_at_gamma_ev": 3.168, "failures": [], "structure_from_the_learned_potential": {"cubic_cell_side_angstrom": 11.004, "positions_angstrom": {"Hf": [[0.135, 10.984, 7.255], [7.721, 1.307, 8.528], [5.177, 0.141, 10.278], [6.162, 6.47, 2.945], [2.795, 8.275, 6.585], [9.078, 4.738, 8.624], [7.816, 9.057, 7.935], [7.572, 0.948, 5.449], [8.539, 3.233, 3.176], [0.241, 0.601, 10.369], [10.77, 3.757, 0.811]], "In": [[5.975, 6.709, 6.858], [0.417, 5.842, 6.459], [1.385, 3.327, 8.643], [2.505, 0.061, 4.978], [7.125, 4.247, 0.321], [3.404, 5.757, 9.077], [5.207, 3.263, 3.071], [10.489, 2.804, 5.613], [2.626, 9.234, 9.857], [2.703, 1.117, 1.402], [10.797, 0.712, 3.206], [5.644, 7.333, 10.444], [8.584, 10.126, 0.102], [8.572, 6.342, 5.236], [10.692, 8.109, 8.775], [4.495, 1.248, 7.307]], "O": [[10.565, 3.974, 7.267], [8.851, 3.184, 1.135], [7.72, 7.862, 6.363], [4.691, 5.072, 7.445], [9.03, 4.261, 4.801], [10.695, 4.001, 9.846], [1.816, 0.372, 3.081], [4.517, 0.238, 5.449], [5.635, 1.764, 9.076], [7.137, 4.635, 2.542], [0.599, 1.463, 8.535], [5.0, 8.283, 3.21], [7.226, 10.066, 1.684], [1.664, 4.668, 1.527], [3.412, 7.792, 8.578], [6.537, 2.22, 6.714], [1.031, 7.686, 7.244], [0.649, 10.022, 9.106], [4.611, 3.574, 5.014], [8.305, 5.598, 10.283], [3.74, 10.904, 8.981], [10.418, 5.773, 1.089], [2.879, 6.399, 5.406], [3.22, 2.904, 2.363], [4.439, 5.421, 2.492], [4.674, 9.123, 10.925], [0.566, 0.992, 5.452], [4.791, 8.298, 6.176], [7.004, 10.584, 9.69], [7.055, 10.773, 7.148], [0.896, 7.932, 10.576], [6.426, 5.771, 4.923], [1.077, 2.148, 0.363], [2.973, 2.647, 7.176], [8.854, 8.552, 9.728], [5.396, 3.232, 0.934], [9.804, 6.432, 7.904], [1.982, 5.106, 7.678], [7.428, 4.968, 7.33], [9.121, 1.367, 6.879], [5.36, 5.233, 10.149], [10.289, 0.068, 1.181], [1.508, 7.851, 2.426], [3.164, 6.384, 0.157], [7.25, 10.224, 4.434], [4.643, 0.433, 1.187], [6.372, 7.793, 8.627], [2.943, 3.868, 10.011], [2.003, 10.215, 6.864], [9.299, 0.682, 9.743], [6.858, 2.298, 3.931], [10.562, 6.726, 4.824], [10.222, 9.75, 3.815], [9.722, 9.591, 7.331], [1.804, 10.475, 0.37], [6.793, 7.041, 1.105], [7.927, 7.413, 3.516], [9.531, 8.56, 1.406], [7.75, 3.179, 9.323], [10.791, 2.922, 2.851], [9.148, 1.502, 4.226], [1.356, 4.037, 5.117], [2.278, 8.924, 4.664]], "Sn": [[1.264, 6.556, 0.957], [3.181, 4.41, 6.085], [3.711, 4.436, 0.791], [8.437, 9.236, 3.071]], "Zn": [[0.458, 8.264, 4.178], [5.998, 3.98, 8.595], [0.428, 9.286, 1.351], [6.46, 3.961, 5.794], [8.848, 6.98, 0.495], [3.225, 7.461, 3.678], [5.29, 9.602, 1.8], [5.535, 9.512, 4.969], [1.639, 3.697, 3.277]]}}, "structure_relaxed_by_dft": {"cubic_cell_side_angstrom": 10.996, "positions_angstrom": {"Hf": [[0.103, 10.989, 7.25], [7.711, 1.301, 8.517], [5.177, 0.142, 10.3], [6.171, 6.459, 2.946], [2.783, 8.292, 6.594], [9.065, 4.757, 8.602], [7.803, 9.038, 7.932], [7.556, 0.945, 5.438], [8.549, 3.239, 3.159], [0.239, 0.597, 10.36], [10.773, 3.766, 0.799]], "In": [[5.951, 6.688, 6.846], [0.434, 5.84, 6.442], [1.391, 3.32, 8.641], [2.5, 0.073, 4.978], [7.129, 4.221, 0.294], [3.404, 5.763, 9.061], [5.202, 3.255, 3.055], [10.482, 2.816, 5.608], [2.626, 9.225, 9.862], [2.703, 1.115, 1.402], [10.785, 0.711, 3.204], [5.661, 7.326, 10.444], [8.581, 10.11, 0.105], [8.57, 6.337, 5.271], [10.672, 8.098, 8.775], [4.477, 1.22, 7.317]], "O": [[10.546, 3.982, 7.264], [8.857, 3.178, 1.111], [7.673, 7.881, 6.335], [4.68, 5.048, 7.44], [9.029, 4.269, 4.785], [10.709, 4.056, 9.83], [1.815, 0.391, 3.083], [4.518, 0.224, 5.454], [5.626, 1.77, 9.087], [7.139, 4.625, 2.516], [0.574, 1.473, 8.534], [5.003, 8.259, 3.219], [7.226, 10.071, 1.689], [1.676, 4.656, 1.507], [3.414, 7.798, 8.571], [6.534, 2.213, 6.728], [1.037, 7.665, 7.266], [0.632, 10.015, 9.104], [4.598, 3.57, 4.999], [8.305, 5.606, 10.269], [3.73, 10.908, 8.999], [10.413, 5.769, 1.122], [2.859, 6.398, 5.414], [3.22, 2.896, 2.361], [4.455, 5.408, 2.464], [4.679, 9.12, 10.917], [0.551, 0.991, 5.451], [4.769, 8.284, 6.181], [6.996, 10.58, 9.687], [7.04, 10.762, 7.148], [0.898, 7.913, 10.563], [6.408, 5.766, 4.905], [1.082, 2.158, 0.343], [2.963, 2.628, 7.163], [8.827, 8.531, 9.729], [5.399, 3.2, 0.915], [9.749, 6.46, 7.844], [1.979, 5.096, 7.677], [7.425, 4.97, 7.296], [9.12, 1.346, 6.868], [5.365, 5.225, 10.141], [10.272, 0.091, 1.179], [1.532, 7.846, 2.422], [3.168, 6.38, 0.148], [7.251, 10.215, 4.43], [4.643, 0.428, 1.224], [6.359, 7.773, 8.616], [2.959, 3.861, 9.987], [1.988, 10.224, 6.867], [9.29, 0.67, 9.723], [6.851, 2.332, 3.959], [10.558, 6.723, 4.817], [10.218, 9.744, 3.818], [9.706, 9.571, 7.328], [1.798, 10.465, 0.381], [6.809, 7.071, 1.115], [7.937, 7.391, 3.524], [9.539, 8.558, 1.411], [7.763, 3.182, 9.292], [10.781, 2.931, 2.844], [9.127, 1.497, 4.207], [1.358, 4.023, 5.108], [2.264, 8.932, 4.668]], "Sn": [[1.272, 6.55, 0.959], [3.176, 4.399, 6.079], [3.723, 4.427, 0.774], [8.435, 9.217, 3.072]], "Zn": [[0.462, 8.26, 4.182], [5.967, 3.929, 8.571], [0.434, 9.281, 1.361], [6.456, 3.941, 5.765], [8.843, 6.973, 0.513], [3.213, 7.469, 3.685], [5.296, 9.582, 1.817], [5.556, 9.481, 4.981], [1.642, 3.691, 3.266]]}}, "run_times": ["r²SCAN response to a field in our DFT code, 4 runs (98 to 103 atoms): 35 to 37 s each on one H100."]}